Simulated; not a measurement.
{"formula": "TiMn2", "space_group": "P6_3/mmc", "property": "relaxed structure and ground state", "method": {"name": "MS2", "program": "VASP 6.6.1", "in_general": "The crystal is relaxed with density functional theory in VASP, a plane-wave PAW code, using MS2, a meta-GGA functional, with spin. DFT starts from a learned potential's guess (PET-MAD or PET-OMat) where that lies near the starting structure, and from the starting structure too where the guess goes far. A few collinear magnetic orders are tried wherever a moment survives, and the relaxation keeps the starting symmetry unless such an order lowers it. All this is at 0 K, for perfectly ordered crystals, without zero-point energy, spin–orbit coupling, a Hubbard U or long-range dispersion forces. VASP gives the energies, forces and stresses, and our own optimiser moves the atoms and the cell, with the stress corrected for the finite cutoff. In our tests, runs on one structure settled in states up to 0.17 eV per atom apart, and volumes were up to 8% too small.", "caveats": ["In our tests on magnetic metals, MS2's runs in VASP on one structure settled in states up to 0.17 eV per atom apart."]}, "caution": "Some of these results are doubtful; see the notes after them.", "structure": {"cell": {"a": 4.755, "c": 7.844}, "sites": [["Ti", "4f", "1/3", "2/3", 0.063], ["Mn", "2a", 0, 0, 0], ["Mn", "6h", 0.8294, 0.6588, 0.25]], "relaxed_in": "MS2", "starting_structure": "a measured one from the Crystallography Open Database", "before_relaxation": {"space_group": "P6_3/mmc", "cell": {"a": 4.833, "c": 7.938}, "sites": [["Ti", "4f", "1/3", "2/3", 0.064], ["Mn", "2a", 0, 0, 0], ["Mn", "6h", 0.8279, 0.6558, 0.25]]}}, "values": {"volume_Å3_per_atom": 12.8, "density_g_per_cm3": 6.82, "formation_energy_eV_per_atom": -0.211, "band_gap_eV": 0.0, "magnetic_order": "ferrimagnetic", "net_spin_moment_μB_per_formula_unit": 0.35, "largest_atomic_spin_moment_μB": 1.47}, "measured": ["Measured at an unlisted temperature: a = 4.833 Å and c = 7.938 Å (Portugaliae physica 17, 173, 1986; COD 1523418). The relaxed volume is 4.3% smaller. In the measured cell, the relaxed fractional coordinates put every atom within 0.02 Å of its measured place."], "notes_on_the_results": {"notes": ["Relaxed TiMn₂: space group P6_3/mmc, 12 atoms in the primitive cell, 12.80 Å³ per atom, 6.82 g/cm³", "Neighbours: Ti has 12 Mn (9 at 2.79 and 3 at 2.80 Å) and 4 Ti (3 at 2.92 and 1 at 2.93 Å). Mn1 has 6 Mn at 2.41 Å and 6 Ti at 2.79 Å [icosahedron]. Mn2 has 6 Mn (2 at 2.32, 2 at 2.41 and 2 at 2.43 Å) and 6 Ti (4 at 2.79 and 2 at 2.80 Å) [icosahedron].", "Formation energy: −0.211 eV per atom, from hcp Ti (space group P6_3/mmc) and antiferromagnetic distorted δ-Mn (space group I4/mmm, not its usual form).", "Magnetism: undecided, since the lowest states are too close to rank with confidence. One has opposed spins and no net moment, and the results here are for another, which is ferrimagnetic, with a net moment of 0.35 μB per formula unit (μ₀M = 0.108 T). Spins are opposed in 2/3 of the Mn2–Mn2 pairs at 2.32 Å and in 2/3 of the Mn1–Mn2 pairs at 2.41 Å. The moments within atomic spheres, whose radii are about 0.4 of each atom's shortest bond and so grow with it, are Ti −0.10; Mn1 −0.62; Mn2 1.47 and −1.39 μB.", "This is the lowest state found from 24 collinear starts (eight more did not converge). On the structure relaxed from parallel spins, rougher runs with fewer k-points give the states these energies in meV per Mn, by the share of pairs that are opposed: 2/3 of Mn2–Mn2 at 2.28 Å and half of Mn1–Mn2 at 2.40 Å (0.5 to 1.7 μB on Mn), −15.6; parallel (0.4 to 1.8 μB on Mn), −12.0; 2/3 of Mn2–Mn2 at 2.28 Å and 1/3 of Mn1–Mn2 at 2.40 Å (0.8 to 1.2 μB on Mn), −10.6; this order (2/3 of Mn2–Mn2 at 2.28 Å and 2/3 of Mn1–Mn2 at 2.40 Å), −5.6; parallel (0.5 to 1.2 μB on Mn), 0. With each relaxed and with the full k-points, this state lies 15.9 meV per Mn below parallel spins. The order that is lowest in the list has no final run to set against this one, so the pattern of the opposed spins is in doubt. The list leaves out further states, from −8.9 up.", "This order strains the crystal by up to 2.3% and shifts atoms by up to 0.09 Å, which is averaged out in the structure above.", "Band gap (MS2): none, so it is a metal. The density of states at the Fermi level, averaged over about 0.1 eV, is 0.69 per eV per atom. Its spin polarisation is 15%, in favour of the minority spin."], "on_the_method": {"caveats": ["The order that is lowest in the list has no final run to set against this one, so the pattern of the opposed spins is in doubt."]}}, "run_times": {"this_calculation": ["The learned potential PET-OMat, first guess at the structure, which DFT may not use (12 atoms): 8 s on 4 vCPUs (Intel Xeon).", "VASP, MS2 single point, 10 runs (12 atoms, light settings): from 10 min (196 k-points) to 4.4 h (196 k-points, spin-polarised) on 4 vCPUs, summing to 12 h.", "VASP, MS2 single point, 24 runs (spin-polarised): from 17 min (12 atoms, 196 k-points, light settings) to 4.2 h (12 atoms, 500 k-points) on 16 vCPUs, summing to 45 h.", "The learned potential PET-OMat, finite-difference Hessian to precondition DFT's relaxation, 12 runs: from 8 s to 20 s (both of those: 12 atoms) on 4 vCPUs, summing to 2.5 min.", "VASP, MS2 relaxation, 5 runs (12 atoms, spin-polarised): from 65 min (405 k-points, 4 steps) to 4.2 h (196 k-points, 7 steps) on 16 vCPUs, summing to 12 h.", "VASP, MS2 relaxation, 4 runs (spin-polarised): from 1.9 h (12 atoms, 500 k-points, 4 steps) to 7.2 h (24 atoms, 72 k-points, 8 steps) on 32 vCPUs, summing to 22 h.", "VASP, MS2 single point, unfinished, 2 runs (12 atoms, 196 k-points, spin-polarised, light settings): 6.0 h each on 4 vCPUs (AMD EPYC).", "VASP, MS2 single point, unfinished (24 atoms, 160 k-points, spin-polarised): 6.0 h on 16 vCPUs (AMD EPYC).", "VASP, MS2 single point, with its SCF unconverged, 14 runs (12 atoms, 196 k-points, spin-polarised, light settings): 2.2 to 3.4 h each on 16 vCPUs, summing to 40 h.", "VASP, check of an input that wasn't run, unfinished, 7 runs: 1 to 2 s each on 16 vCPUs, summing to 11 s.", "VASP, check of an input that wasn't run, unfinished, 2 runs: 2 to 3 s each on 32 vCPUs.", "VASP, MS2 relaxation, with its SCF unconverged, 3 runs (spin-polarised): from 2.3 h to 6.0 h (both of those: 12 atoms, 196 k-points) on 32 vCPUs (AMD EPYC), summing to 13 h.", "VASP, MS2 relaxation, unfinished (24 atoms, 250 k-points, spin-polarised): 5.0 h on 32 vCPUs (AMD EPYC).", "VASP, MS2 relaxation, unfinished (12 atoms, 196 k-points, spin-polarised): 6.0 h on 16 vCPUs (AMD EPYC).", "VASP, MS2 single point with band energies (12 atoms, 500 k-points, bands at 178 k-points, spin-polarised): 42 min on 32 vCPUs (Intel Xeon).", "Together these used 3138 vCPU-hours."]}}